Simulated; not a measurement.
{"formula": "Cu2AuPS4", "space_group": "I-42m", "property": "Bader charges", "method": {"name": "r²SCAN, with Bader's analysis of the density", "program": "our DFT code", "known_error": "In our tests on over 100 crystals, our DFT code's and VASP's mean charges of an element differed by 0.01 e in the median, and by about 0.3 e at most, in perchlorates, where our DFT code's match a calculation with all the electrons."}, "notes": ["A Bader charge is not an oxidation state: in a salt it's usually smaller, and in an alloy it also counts how the atoms share the space.", "Our own script averages the atoms' charges, and gives any maximum of the density on a bond between two like atoms of a non-metal or metalloid to those atoms.", "The values leave out spin–orbit coupling.", "The remaining notes are on the crystal's structure and ground state.", "r²SCAN puts Cu's and Ag's filled d levels too high, so such a compound's gap is typically 0.6 to 1.1 eV too narrow, and can close."], "structure": {"cell": {"a": 5.42, "c": 9.953}, "sites": [["Cu", "4d", 0, 0.5, 0.25], ["Au", "2a", 0, 0, 0], ["P", "2b", 0, 0, 0.5], ["S", "8i", 0.2173, 0.2173, 0.3738]], "relaxed_in": "r²SCAN", "starting_structure": "a calculated one from the Alexandria database"}, "values": {"mean_charges_e": {"Cu": 0.57, "Au": 0.22, "P": 1.25, "S": -0.65}, "mean_basin_volumes_Å3": {"Cu": 13.3, "Au": 23.3, "P": 11.5, "S": 21.2}}, "ground_state": {"method": "r²SCAN", "program": "our DFT code", "energy_above_hull_meV_per_atom": 59, "magnetic_order": "none"}, "run_times": {"this_property": ["Our DFT code, r²SCAN single point with Bader charges (8 atoms, 245 k-points): 12 s on 4 vCPUs (AMD EPYC)."]}}